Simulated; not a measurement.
{"material": "amorphous SiO₂/largely crystalline HfO₂ with an oxide layer of Nd, at 3.6×10¹⁴ cations/cm²", "family": "thinner and thicker dipole layers between amorphous silica and largely crystalline hafnia", "design": {"dopant": "Nd", "codopant": null, "share": 50, "cations": 4}, "added_cations_1e14_per_cm2": {"Nd": 3.63}, "method": "Learned potentials made this structure. NEP89 quenched the two films, and PET-MAD relaxed them, and then, with every mass set to 25 u, melted the middle of the stack at 5000 K, held it at 3200 K for 4.5 ps, cooled it to 1400 K in 9 ps and then to 100 K, and relaxed it. r²SCAN in our DFT code at 500 eV (PAW, Γ point, dipole correction) then relaxed it for up to 12 steps, towards 0.12 eV/Å. Atoms tagged 0 stayed where the potentials put them, and those tagged 2 moved as one body. The undoped stacks' and crystalline oxides' values were calculated beforehand in our DFT code, with the same PAW files. A threshold shift is the vacuum step of a blank, which is the same stack with a layer of HfO₂, less this stack's. The learned potential is poor for open 4f shells, so it melted La in place of Nd, and only the DFT relaxation tells the two apart. There Nd is trivalent, with its 4f electrons held in the core, so their levels are left out of the gap. The blank's layer has as many cations as this one. What HSE06 adds to the blank is taken from a blank with eight. No cell was tested for whether bonds still join the silica to the hafnia.", "check_against_measurements": "At this dose the method failed its check. With La, Al and Y, mean shifts from the blank were 0.165 V off, where predicting no shift gives 0.166, though the three came out in the measured order. From the stack with no layer, which wasn't the check's zero, they were 0.05 V off. The measured values were interpolated or scaled from other doses, and the other elements and quantities are unchecked at this one. No measured shift was compared for Nd.", "limits": "There is no silicon channel, gate metal or fixed charge, and the layer was put at the interface by hand. The potentials have no explicit long-range electrostatics. PET-MAD's energies favour large dipoles more than r²SCAN's do, so it probably exaggerates differences between layers. The slab's free faces can set its gap. The melt's height is fixed by an assumed volume for each oxide, which the added thickness mostly repeats.", "note": "This is one small glass. Its step scatters from glass to glass by 0.6 to 1.2 V, depending on the layer, so only the mean of many is a prediction. A state's shares are as our DFT code divides it among the atoms, and another division would give other shares.", "caution": "Some of these results are doubtful; see the notes after them.", "zero_of_the_shifts": "The blank only adds HfO₂ to HfO₂, which should shift nothing, yet its vacuum step lies 0.21 ± 0.05 V from that of the stack with no layer, for an unknown cause. So the zero of these shifts is unsure by about that much, and those from the blank were mostly more negative than the measured ones.", "threshold_shift_of_all_cells_V": {"mean": -0.3, "standard_error": 0.073, "cells": 127, "mean_from_the_stack_with_no_layer": -0.086}, "r2SCAN": {"vacuum_step_hafnia_less_silica_eV": -2.376, "slab_gap_eV": 4.055, "highest_filled_state_shares": {"Si": 0.03, "O": 0.95, "Hf": 0.0, "Nd": 0.02}, "lowest_empty_state_shares": {"Si": 0.0, "O": 0.4, "Hf": 0.6, "Nd": 0.0}, "threshold_shift_V": -0.031, "largest_force_left_eV_per_angstrom": 0.116, "dopants": {"Nd": {"effective_coordination_number": 5.1, "oxygen_bond_angstrom": 2.385, "share_of_its_oxygens_on_Si": 0.6, "share_of_its_oxygens_on_Hf": 0.55}}, "Si_O_Si_bridges": 43, "oxygens_on_one_Si": 10, "O_O_bonds": 0}, "structure_from_the_learned_potentials": {"cell_angstrom": [10.5, 10.5, 28.0], "elements": "Si O O O O O Si O O O O O Si Si O Si O O O Si O O O Si O Si Si Si O O Si Si O Si Si Si O O O Si Si O Si O O Si O O O O O Si O Si O O O O Si O Si O Si O O O O O O O O O O O O O O O Hf Hf O O O O O Hf Hf Hf Hf O O O O O O O Hf O Hf Hf O Hf O Hf Hf O O O O O Hf O O O O O O Hf O O O Hf O O Hf Hf O Hf O O Hf O Hf Hf O Hf O O O O O O Hf Hf Nd O O O O Nd Nd O O Nd", "tags": "1101111100111111100001001000011101100010000010000010101010100010111001111112221212212121112122112122222122211121121221121211111222122122111222111111111111", "positions_angstrom": [[9.517, 2.302, 11.701], [0.006, 5.415, 14.505], [5.498, 1.942, 7.763], [6.105, 8.922, 9.26], [7.916, 2.604, 11.716], [6.027, 6.801, 13.753], [2.554, 6.852, 9.414], [4.755, 10.493, 14.199], [8.62, 5.064, 6.663], [3.021, 6.167, 7.969], [5.47, 2.06, 11.594], [6.4, 4.594, 10.888], [5.159, 8.428, 10.456], [6.486, 3.29, 11.83], [2.109, 7.2, 13.08], [5.175, 5.471, 13.545], [4.46, 5.029, 14.951], [2.45, 4.68, 5.76], [6.457, 4.384, 7.992], [3.416, 8.642, 6.224], [3.221, 0.674, 7.403], [7.989, 5.969, 9.307], [1.993, 8.897, 7.02], [6.089, 3.212, 6.941], [4.113, 5.644, 12.357], [8.752, 9.887, 7.285], [2.376, 6.126, 6.454], [6.188, 8.374, 7.775], [5.011, 3.895, 5.937], [3.802, 1.35, 9.825], [2.517, 5.836, 12.264], [4.381, 0.902, 11.281], [9.232, 0.253, 5.986], [7.233, 6.023, 10.768], [0.383, 4.1, 13.603], [0.744, 7.982, 7.547], [3.233, 3.182, 7.756], [9.786, 8.64, 7.458], [1.152, 7.614, 9.08], [7.53, 5.58, 7.779], [8.826, 3.444, 6.564], [0.48, 1.343, 7.603], [0.002, 1.269, 6.044], [3.533, 9.895, 5.194], [2.191, 5.882, 10.678], [3.462, 3.5, 6.156], [7.404, 2.807, 6.093], [4.726, 8.61, 7.157], [8.807, 0.345, 8.604], [3.287, 2.171, 5.25], [6.06, 7.19, 10.99], [3.953, 1.818, 8.305], [9.818, 1.076, 12.672], [2.821, 0.724, 5.797], [1.912, 4.585, 13.102], [9.991, 2.781, 5.637], [4.896, 9.823, 11.297], [9.069, 2.975, 8.106], [1.445, 8.253, 14.148], [6.768, 6.92, 7.357], [9.789, 1.638, 8.664], [0.836, 6.633, 6.616], [3.268, 0.485, 13.928], [7.237, 9.408, 7.111], [3.202, 1.04, 12.389], [10.11, 1.969, 10.207], [10.135, 3.73, 12.217], [3.229, 7.18, 5.543], [1.272, 0.677, 5.283], [8.302, 6.228, 11.92], [6.034, 3.991, 13.319], [3.72, 7.856, 9.95], [1.11, 8.625, 18.656], [9.11, 5.288, 19.165], [9.149, 1.691, 19.148], [10.204, 5.263, 22.757], [2.147, 5.269, 22.796], [7.715, 3.52, 20.988], [2.666, 1.651, 17.134], [0.999, 0.013, 22.377], [9.193, 0.076, 17.07], [10.241, 3.512, 20.8], [2.148, 8.762, 22.796], [10.39, 8.564, 14.044], [4.948, 5.275, 22.738], [0.006, 0.04, 18.638], [3.579, 8.767, 21.262], [0.186, 3.502, 18.593], [7.858, 1.66, 17.457], [6.313, 8.769, 18.951], [4.95, 1.774, 22.74], [7.562, 8.486, 15.495], [10.241, 7.014, 20.8], [4.99, 7.019, 20.78], [1.368, 10.49, 16.938], [3.789, 1.728, 19.046], [8.832, 5.27, 21.284], [4.083, 7.42, 16.942], [8.831, 1.77, 21.284], [0.999, 7.015, 22.379], [7.717, 7.022, 20.989], [6.24, 0.023, 22.372], [4.949, 8.772, 22.736], [2.604, 8.841, 17.337], [1.0, 3.514, 22.379], [2.461, 0.015, 20.978], [4.989, 3.518, 20.783], [6.608, 3.977, 17.571], [9.308, 7.032, 17.067], [4.22, 5.237, 19.03], [6.241, 3.521, 22.371], [2.656, 1.466, 15.053], [7.5, 5.037, 15.388], [7.389, 5.272, 22.801], [1.169, 1.695, 18.783], [2.463, 3.518, 20.981], [10.204, 8.771, 22.756], [7.826, 8.704, 17.487], [7.238, 2.112, 15.597], [2.151, 1.764, 22.796], [4.39, 2.948, 16.776], [6.241, 7.022, 22.368], [6.8, 6.738, 17.677], [6.674, 10.413, 17.176], [5.085, 7.1, 18.663], [8.185, 5.27, 17.236], [3.766, 8.76, 19.134], [3.58, 1.767, 21.264], [7.392, 1.774, 22.806], [7.713, 0.024, 20.99], [5.035, 3.361, 18.678], [7.389, 8.774, 22.802], [3.579, 5.27, 21.264], [5.259, 10.491, 18.664], [2.46, 7.017, 20.977], [8.831, 8.773, 21.283], [9.107, 8.802, 19.128], [2.182, 9.716, 13.973], [1.645, 3.37, 17.076], [4.988, 0.02, 20.783], [10.209, 1.764, 22.753], [10.239, 0.011, 20.797], [10.418, 6.978, 18.749], [6.041, 3.622, 15.556], [10.481, 0.646, 14.702], [1.08, 5.478, 18.238], [3.95, 10.348, 17.08], [9.239, 3.433, 17.232], [6.36, 1.751, 18.864], [8.628, 6.857, 14.022], [5.389, 8.61, 15.116], [0.421, 2.858, 14.59], [1.868, 7.755, 15.671], [2.185, 5.227, 15.936]]}, "structure_after_r2SCAN": {"cell_angstrom": [10.5, 10.5, 28.0], "elements": "Si O O O O O Si O O O O O Si Si O Si O O O Si O O O Si O Si Si Si O O Si Si O Si Si Si O O O Si Si O Si O O Si O O O O O Si O Si O O O O Si O Si O Si O O O O O O O O O O O O O O O Hf Hf O O O O O Hf Hf Hf Hf O O O O O O O Hf O Hf Hf O Hf O Hf Hf O O O O O Hf O O O O O O Hf O O O Hf O O Hf Hf O Hf O O Hf O Hf Hf O Hf O O O O O O Hf Hf Nd O O O O Nd Nd O O Nd", "tags": "1101111100111111100001001000011101100010000010000010101010100010111001111112221212212121112122112122222122211121121221121211111222122122111222111111111111", "positions_angstrom": [[9.646, 2.005, 11.736], [0.334, 5.027, 14.494], [5.498, 1.942, 7.763], [6.19, 8.799, 9.288], [8.041, 2.244, 11.713], [6.23, 6.4, 13.902], [2.589, 6.815, 9.406], [5.1, 10.038, 14.02], [8.62, 5.064, 6.663], [3.021, 6.167, 7.969], [5.576, 1.954, 11.477], [6.674, 4.439, 10.926], [5.219, 8.31, 10.459], [6.685, 3.074, 11.773], [2.312, 6.88, 12.944], [5.377, 5.089, 13.616], [4.697, 4.468, 14.97], [2.45, 4.68, 5.76], [6.457, 4.384, 7.992], [3.416, 8.642, 6.224], [3.221, 0.674, 7.403], [8.023, 5.953, 9.295], [1.993, 8.897, 7.02], [6.089, 3.212, 6.941], [4.344, 5.296, 12.397], [8.752, 9.887, 7.285], [2.376, 6.126, 6.454], [6.188, 8.374, 7.775], [5.011, 3.895, 5.937], [3.8, 1.316, 9.822], [2.769, 5.544, 12.144], [4.472, 0.803, 11.215], [9.232, 0.253, 5.986], [7.336, 5.959, 10.783], [0.676, 3.759, 13.516], [0.744, 7.982, 7.547], [3.233, 3.182, 7.756], [9.786, 8.64, 7.458], [1.178, 7.578, 9.088], [7.53, 5.58, 7.779], [8.826, 3.444, 6.564], [0.48, 1.343, 7.603], [0.002, 1.269, 6.044], [3.533, 9.895, 5.194], [2.408, 5.693, 10.579], [3.462, 3.5, 6.156], [7.404, 2.807, 6.093], [4.726, 8.61, 7.157], [8.807, 0.345, 8.604], [3.287, 2.171, 5.25], [6.073, 7.041, 11.018], [3.953, 1.818, 8.305], [10.059, 0.806, 12.702], [2.821, 0.724, 5.797], [2.108, 4.252, 12.853], [9.991, 2.781, 5.637], [4.973, 9.739, 11.22], [9.069, 2.975, 8.106], [1.807, 7.851, 14.144], [6.768, 6.92, 7.357], [9.789, 1.638, 8.664], [0.836, 6.633, 6.616], [3.622, 0.068, 13.855], [7.237, 9.408, 7.111], [3.404, 0.864, 12.441], [10.205, 1.855, 10.206], [10.164, 3.451, 12.319], [3.229, 7.18, 5.543], [1.272, 0.677, 5.283], [8.436, 6.242, 11.886], [6.319, 3.671, 13.313], [3.756, 7.804, 9.96], [1.684, 8.001, 18.568], [9.746, 4.631, 19.069], [9.724, 1.114, 19.052], [10.836, 4.637, 22.675], [2.779, 4.643, 22.714], [8.347, 2.895, 20.906], [3.22, 1.059, 17.131], [1.631, -0.612, 22.295], [9.826, -0.356, 16.888], [10.873, 2.887, 20.717], [2.78, 8.136, 22.714], [10.746, 8.175, 14.2], [5.58, 4.649, 22.656], [0.573, -0.56, 18.517], [4.211, 8.142, 21.179], [0.708, 2.867, 18.517], [8.405, 1.093, 17.329], [6.872, 8.162, 18.881], [5.582, 1.148, 22.657], [8.056, 7.914, 15.479], [10.873, 6.389, 20.718], [5.622, 6.394, 20.697], [1.957, 9.888, 16.905], [4.389, 1.109, 18.991], [9.464, 4.645, 21.202], [4.78, 6.975, 16.821], [9.463, 1.145, 21.202], [1.631, 6.39, 22.296], [8.349, 6.397, 20.906], [6.872, -0.603, 22.289], [5.581, 8.146, 22.653], [3.175, 8.239, 17.252], [1.632, 2.888, 22.296], [3.093, -0.611, 20.896], [5.621, 2.892, 20.701], [7.167, 3.42, 17.495], [9.849, 6.444, 16.995], [4.802, 4.636, 18.976], [6.873, 2.896, 22.289], [3.053, 0.968, 15.07], [7.966, 4.546, 15.307], [8.021, 4.647, 22.719], [1.742, 1.075, 18.767], [3.095, 2.892, 20.899], [10.836, 8.145, 22.674], [8.365, 8.024, 17.443], [7.664, 1.603, 15.515], [2.783, 1.138, 22.714], [4.943, 2.344, 16.728], [6.873, 6.396, 22.286], [7.419, 6.099, 17.718], [7.267, 9.806, 17.108], [5.648, 6.492, 18.564], [8.764, 4.659, 17.108], [4.337, 8.15, 19.059], [4.212, 1.141, 21.182], [8.024, 1.148, 22.724], [8.345, -0.602, 20.907], [5.622, 2.768, 18.596], [8.021, 8.148, 22.72], [4.211, 4.644, 21.182], [5.845, 9.898, 18.583], [3.092, 6.392, 20.894], [9.463, 8.147, 21.2], [9.695, 8.232, 19.025], [2.476, 9.346, 13.872], [2.149, 2.73, 17.047], [5.62, -0.605, 20.7], [10.841, 1.139, 22.67], [10.871, -0.615, 20.715], [10.998, 6.366, 18.647], [6.492, 3.126, 15.476], [11.014, 0.286, 14.628], [1.643, 4.925, 18.009], [4.537, 9.761, 16.984], [9.795, 2.82, 17.096], [6.944, 1.158, 18.769], [9.001, 6.441, 14.002], [5.9, 8.323, 15.151], [1.02, 2.574, 14.518], [2.437, 7.248, 15.552], [2.424, 4.52, 15.727]]}, "notes_on_the_results": {"known_limit": "Where our DFT code holds a lanthanide's 4f shell in the core, it uses pslibrary's PAW files with an added f projector. That projector was set by agreement with VASP, so a repeat in VASP isn't wholly independent. "}, "run_times": ["melt and quench of 2 cells with the learned potential PET-MAD, 64 runs (154 atoms): 2,499 to 5,071 s each on 4 vCPUs (AMD EPYC, Intel Xeon).", "r²SCAN relaxation in our DFT code, 127 runs (154 atoms): 107 to 627 s each on 16 vCPUs (AMD EPYC, Intel Xeon).", "HSE06 single point in our DFT code, 4 runs (154 atoms): 523 to 857 s each on 16 vCPUs (AMD EPYC, Intel Xeon)."]}